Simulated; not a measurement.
{"property": "migration barrier of a dopant or an impurity", "host": "C", "host_structure": "diamond-cubic", "guest": "Mn", "defect": "interstitial Mn", "charge": 0, "unpaired_electrons": 1, "choice_of_charge": "A rough first look in r²SCAN tried the charges +3, +2, +1 and 0. This one was taken as the lowest of those over part of the gap. It needn't be the stable one at a given Fermi level.", "definition": "The highest point of the lowest path that was found on which the guest can travel without end in at least one direction, counted from the defect's lowest form (a form is a relaxed local minimum), at a fixed charge and spin. As for diffusion in equilibrium, the path needn't pass through that form, though a guest that starts there has to get out of it first. The guest may take a host atom's site while that atom stays beside it (within 3.3 Å for the lowest form, unless the path has a lower one, and about 4.7 Å on the way, or 0.3 Å more in the larger cell). It leaves out the energy to form the defect, and any trapping at others.", "method": "Plane-wave PAW DFT in our DFT code, on the host's r²SCAN lattice, with the supercell fixed and all atoms free. Forms were relaxed from many starts and joined by climbing-image elastic bands, in r²SCAN at 420 eV, in 128 sites with one mean-value k-point. The search then went on from its low forms and hops in 432 sites with the Γ point. In all it took 187 relaxations and 142 bands in r²SCAN. r²SCAN's barrier is from single points on the deciding structures, at 520 eV with one mean-value k-point. HSE06's adds to each of those the change from r²SCAN to HSE06 in the 128-site cell, where both relaxed the forms and the bands. HSE06 had no search of its own. The number of unpaired electrons was held, and a path on which it changes could be lower. There is no zero-point, thermal, spin–orbit or added dispersion term.", "known_errors": "Against measured barriers of interstitials, r²SCAN missed 13 in covalent semiconductors, mostly silicon, by 0.11 eV on average (at worst 0.75 too low); 5 of H, Li and He in TiO₂, SnO₂ and In₂O₃ by 0.42 eV on average (at worst 1.15 too low); and 10 loosely measured ones, most in nitrides, by 0.43 eV on average (at worst 1.15 too low). HSE06 did about as well. None was of a halogen or in HfO₂, ZrO₂ or Al₂O₃, and a measured barrier can include trapping or be along a harder direction. The search can miss a lower form or path. A second one, with other random starts and twice the effort, moved 3 of 97 barriers by over 0.1 eV. VASP, on the same structures, came within 0.02 eV of 18 r²SCAN barriers of closed-shell defects in hosts with a gap, on average, and 0.11 at worst.", "doubts": ["Some of these results are doubtful; see the notes after them."], "migration_barrier_eV": {"r2SCAN": 1.73, "HSE06": 1.36}, "r2SCAN_barrier_is_for_travel": "in all three dimensions", "directions": {"about": "These are r²SCAN's as relaxed, and those by extent count from form A. Directions and planes are in the conventional cell, and stand for their equivalents, which together may span more dimensions than one path does. All but the lowest had a lighter search, and so are upper bounds.", "r2SCAN_barriers_by_extent_of_travel_eV": {"in all three dimensions": 1.76}}, "path": {"about": "Structures and energies here are r²SCAN's as relaxed, before the final single points, and energies count from form A. A letter stands for all of a form's copies by symmetry, and a hop may be taken either way. Up to five of the lowest forms are listed, with those on the path. Other atoms than those named may lie well off their sites.", "forms": {"A": {"r2SCAN_energy_eV": 0.0, "is": "Mn between the sites. Nearest to the guest are 10 C at 1.75 to 2.06 Å."}, "B": {"r2SCAN_energy_eV": 0.28, "is": "Mn between the sites. Nearest to the guest are 9 C at 1.60 to 2.09 Å."}, "C": {"r2SCAN_energy_eV": 0.31, "is": "Mn on a site of C, with a displaced C atom 1.6 Å from it. Nearest to the guest are 5 C at 1.64 to 1.86 Å."}, "D": {"r2SCAN_energy_eV": 1.5, "is": "Mn 0.6 Å from a site of C, with a displaced C atom 1.8 Å from it. Nearest to the guest are 7 C at 1.72 to 2.14 Å."}, "E": {"r2SCAN_energy_eV": 1.53, "is": "Mn on a site of C, with a displaced C atom 1.9 Å from it. Nearest to the guest are 5 C at 1.73 to 1.87 Å."}}, "hops": [{"hop": 1, "between": ["A", "A"], "largest_moves": "Mn by 1.4 Å", "r2SCAN_energies_along_it_eV": [0.0, 0.45, 1.76, 0.37, 0.14, 0.0], "is_the_highest": true, "its_moments_or_occupations_change_on_the_way": true}], "a_sequence_of_hops_that_repeats": [1], "at_the_highest_saddle": "Nearest to the guest are 6 C at 1.79 Å."}, "other_spins_with_energies_over_this_lowest_form": [{"unpaired_electrons": 3, "lowest_form_eV": {"r2SCAN": 0.79, "HSE06": 0.54}, "top_of_its_path_eV": {"r2SCAN": 1.38, "HSE06": 0.82}}], "r2SCAN_as_relaxed_by_sites_in_the_supercell_eV": {"128": 1.77, "432": 1.76, "128, for the larger cell's form and saddle": 1.76}, "structures": {"about": "The cells are the host's r²SCAN ones. The atoms are those within 4.5 Å of the guest, in Å from it, as r²SCAN relaxed them. The saddle needn't lie beside the lowest form.", "space_group": "Fd-3m (227)", "conventional_cell_ang": [[3.56, 0.0, 0.0], [0.0, 3.56, 0.0], [0.0, 0.0, 3.56]], "supercell_ang": [[0.0, 10.68, 10.68], [10.68, 0.0, 10.68], [10.68, 10.68, 0.0]], "lowest_form": ["Mn 0.00 0.00 0.00", "C 1.23 1.08 0.63", "C -0.63 1.08 -1.23", "C -1.10 -0.81 1.10", "C -0.12 -0.06 1.85", "C -1.85 -0.06 0.12", "C 1.14 -0.94 -1.14", "C 0.28 -1.83 -0.28", "C 0.19 1.94 -0.19", "C 2.05 0.07 -0.18", "C 0.18 0.07 -2.05", "C 0.96 -0.87 2.56", "C -2.56 -0.87 -0.96", "C -0.81 0.97 2.61", "C -2.61 0.97 0.81", "C -0.75 2.73 0.75", "C 1.04 -2.63 0.74", "C -0.74 -2.63 -1.04", "C -1.67 1.84 1.67", "C 1.89 -1.72 1.63", "C -1.63 -1.72 -1.89", "C 2.83 -0.84 0.75", "C -0.75 -0.84 -2.83", "C -1.74 -1.87 1.74", "C 1.94 1.85 1.65", "C -1.65 1.85 -1.94", "C 1.07 2.77 -1.07", "C 2.87 0.94 -1.08", "C 1.08 0.94 -2.87", "C 1.95 1.84 -1.95", "C 1.99 -1.76 -1.99", "C -2.61 -0.87 2.61", "C -0.78 -2.68 2.58", "C -2.58 -2.68 0.78", "C 1.02 2.72 2.54", "C -2.54 2.72 -1.02", "C -1.70 0.05 3.49", "C -3.49 0.05 1.70", "C 0.11 -1.77 3.46", "C -3.46 -1.77 -0.11", "C 0.13 -3.52 1.64", "C -1.64 -3.52 -0.13", "C 2.80 0.93 2.53", "C -2.53 0.93 -2.80", "C 1.89 0.04 3.42", "C 0.12 1.84 3.44", "C -3.45 1.84 -0.12", "C -3.42 0.04 -1.89", "C 0.14 3.61 1.65", "C -1.65 3.61 -0.14", "C 2.84 -2.64 -1.04", "C 1.04 -2.64 -2.84", "C 2.84 2.74 0.74", "C -0.74 2.74 -2.84", "C 1.94 -3.53 -0.14", "C 0.14 -3.53 -1.94", "C 3.71 0.05 1.65", "C -1.65 0.05 -3.71", "C 3.71 -1.74 -0.14", "C 0.14 -1.74 -3.71", "C 0.15 3.63 -1.94", "C 1.94 3.63 -0.15", "C 2.85 -0.85 -2.85", "C 3.72 1.84 -0.15", "C 0.15 1.84 -3.72", "C 3.74 0.05 -1.95", "C 1.95 0.05 -3.74", "C -0.78 -0.85 4.34", "C -4.34 -0.85 0.78"], "highest_saddle": ["Mn 0.00 0.00 0.00", "C 1.59 -0.36 0.72", "C 0.36 -1.59 -0.72", "C 0.70 0.37 1.60", "C -0.37 -0.70 -1.61", "C -0.72 1.60 0.37", "C -1.60 0.72 -0.37", "C -1.31 -1.30 1.31", "C 1.30 1.31 -1.31", "C -0.46 -2.28 0.37", "C 2.28 0.46 -0.37", "C 0.37 2.29 -0.46", "C -2.29 -0.37 0.46", "C -0.38 -0.45 2.30", "C 0.45 0.38 -2.30", "C 2.31 -1.39 1.39", "C 1.39 -2.31 -1.39", "C 1.39 1.40 2.32", "C -1.40 -1.39 -2.32", "C -1.40 2.32 1.40", "C -2.32 1.40 -1.40", "C 0.45 -3.12 1.31", "C 3.12 -0.45 -1.31", "C 1.31 3.12 0.46", "C -3.12 -1.31 -0.46", "C -1.32 0.46 3.12", "C -0.46 1.32 -3.13", "C 1.35 -2.24 2.24", "C 2.24 -1.35 -2.24", "C 2.23 2.25 1.36", "C -2.25 -2.23 -1.36", "C -2.24 1.36 2.25", "C -1.36 2.24 -2.25", "C 3.15 1.37 0.47", "C -1.37 -3.15 -0.47", "C 0.46 -1.36 3.16", "C 1.36 -0.46 -3.16", "C -3.16 0.47 1.36", "C -0.47 3.16 -1.37", "C -2.21 -2.20 2.21", "C 2.20 2.21 -2.21", "C 3.14 -2.25 0.45", "C 2.25 -3.14 -0.45", "C 0.45 2.26 3.15", "C -2.26 -0.45 -3.15", "C -0.46 3.15 2.26", "C -3.15 0.46 -2.26", "C 3.17 -0.45 2.28", "C 0.45 -3.17 -2.28", "C 2.27 0.46 3.18", "C -0.46 -2.27 -3.18", "C -2.28 3.18 0.46", "C -3.18 2.28 -0.46", "C 1.34 -4.01 0.43", "C 4.01 -1.34 -0.44", "C 0.43 4.02 1.35", "C -4.02 -0.43 -1.35", "C -0.44 1.35 4.02", "C -1.35 0.44 -4.02", "C 4.03 0.45 1.36", "C -0.45 -4.03 -1.36", "C 1.35 -0.44 4.03", "C 0.44 -1.35 -4.03", "C -4.04 1.36 0.45", "C -1.36 4.04 -0.45"]}, "notes_on_the_results": {"doubts": ["If the spin changes on the way, to 3 unpaired electrons, the barrier in r²SCAN could be as low as 1.38 eV. The crossing between the spins wasn't calculated.", "If the spin changes on the way, to 3 unpaired electrons, the barrier in HSE06 could be as low as 0.82 eV. The crossing between the spins wasn't calculated."]}, "warnings_in_any_run_including_those_set_aside": {"cutoff_below_recommended": "The cutoff of 420 eV is below the recommended 500 eV.", "changed_orbitals": "An atom's p, d or f electrons moved to other orbitals or atoms between two SCF runs.", "lost_moment": "An atom or the cell lost its initial magnetic moment.", "changed_spin": "The magnetic moment of an atom or the cell changed by 0.3 Bohr magnetons between two SCF runs.", "neb_electronic_states": "The barrier may be based on energies from two different electronic states.", "neb_end_point": "The last end point is at least 0.221 eV higher than another geometry on the same side of the energy maximum, so the barrier from this end point is underestimated.", "barrier_in_doubt": "The barrier may be inaccurate."}, "run_times": ["a first look at one charge, with several r²SCAN relaxations side by side, in our DFT code (129 atoms): 268 s on 16 vCPUs (AMD EPYC).", "a stretch of the search, which is many r²SCAN relaxations and elastic bands, in our DFT code, 9 runs (129 to 433 atoms): 150 to 6,469 s each on 16 vCPUs (AMD EPYC).", "r²SCAN single point, in our DFT code, 6 runs (129 atoms): 13 to 27 s each on 16 vCPUs (AMD EPYC).", "r²SCAN single point, at the higher cutoff and on the finer mesh, in our DFT code, 6 runs (433 atoms): 133 to 233 s each on 16 vCPUs (AMD EPYC).", "relaxations in r²SCAN and then in HSE06, in our DFT code, 4 runs (129 atoms): 139 to 214 s each on 16 vCPUs (AMD EPYC).", "elastic bands in r²SCAN and then in HSE06, with their ends' relaxations, in our DFT code, 2 runs (129 atoms): 873 to 2,900 s each on 16 vCPUs (AMD EPYC).", "HSE06 single point, in our DFT code, 2 runs (129 atoms): 70 to 112 s each on 16 vCPUs (AMD EPYC, Intel Xeon)."]}